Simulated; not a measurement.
{"formula": "RbTl2NbBr8", "space_group": "P2/m", "property": "refractive index and optical absorption", "method": {"name": "r²SCAN+rVV10 by independent particles, moved to HSE06's gap, without excitons, local fields, phonons or spin–orbit coupling", "program": "dft", "known_error": "In our tests on 54 crystals with direct gaps over 1.2 eV, it missed the refractive index measured below the gap by 3% on average, while Abbe numbers were about a quarter too high, and absorption near the edge was often only half the measured."}, "notes": ["If p, d or f levels of Tl form a band edge, spin–orbit coupling mixes them, which can brighten a weak or forbidden transition, though not one that parity forbids, and can shrink the spread between polarisations.", "The onsets share the error of HSE06's gap. We have no test on such crystals, and in our tests on other compounds of early transition metals HSE06 was usually wider than the measured gap, mostly an edge of absorption, by 0.4 to 1.0 eV.", "In our tests on five halides of Tl or Pb, HSE06's gap with the coupling was 0.4 to 1.0 eV narrower than the measured one."], "caution": "Some of these results are doubtful; see the notes after them.", "structure": {"cell": {"a": 6.199, "b": 9.725, "c": 7.587, "beta": 114.48}, "sites": [["Rb", "1a", 0, 0, 0], ["Tl", "2k", 0, 0.2317, 0.5], ["Nb", "1b", 0, 0.5, 0], ["Br", "2m", 0.3283, 0, 0.7207], ["Br", "2n", 0.2275, 0.5, 0.7937], ["Br", "4o", 0.271, 0.3143, 0.2174]], "relaxed_in": "r²SCAN+rVV10", "starting_structure": "a calculated one from the Alexandria database"}, "values": {"refractive_index_at_long_wavelengths": 2.48, "electronic_permittivity": 6.17, "refractive_index_at_589_nm": 1.82, "refractive_index_at_589_nm_by_polarisation": {"at 4° from c": 1.41, "along b": 1.55, "nearly perpendicular to the bc plane": 2.51}, "birefringence_at_long_wavelengths": 0.526, "birefringence_at_589_nm": 1.097, "abbe_number": null, "onset_of_direct_absorption_at_1_per_μm_eV": 1.22, "onset_above_band_gap_eV": 0.11, "onset_of_direct_absorption_at_10_per_μm_eV": 1.41, "direct_absorption_at_589_nm_per_μm": 13, "efficiency_of_an_ideal_solar_cell_0.5_μm_thick_by_direct_absorption_percent": 29.7}, "ground_state": {"method": "r²SCAN+rVV10", "program": "dft", "energy_above_hull_meV_per_atom": 68, "magnetic_order": "none"}, "notes_on_the_results": {"notes": ["Every transition is moved up by 0.40 eV, which makes the least direct gap 1.18 eV, as in HSE06. The band gap in HSE06 is 1.12 eV, and without phonons nothing is absorbed between the two.", "The transition across r²SCAN+rVV10's least direct gap, at Γ, is weak: its Kane energy 2|p|²/m is 0.11 eV, as a mean over polarisations. The first transition at that point whose mean Kane energy is 1 eV or more lies 1.85 eV higher.", "Some polarisation reaches 1 per μm at 1.21 eV, and at 1.48 eV all of them do, a spread of 0.27 eV. The first polarisation lies at 5° from c and the last nearly perpendicular to the bc plane, 82° apart.", "Up to 8 eV, the mean ε₂, smoothed by 0.1 eV, has peaks of 6.4 at 1.7 eV, 3.2 at 3.0 eV, 5.3 at 6.2 eV and 5.4 at 7.0 eV.", "Light of 589 nm lies above the direct gap, so the index there is the real part of a complex one, which we haven't tested and which can change fast with the wavelength. The mean index rises by 0.0356 from 656 to 486 nm, for an Abbe number of 23.4, which doesn't count, since the crystal absorbs at or near those wavelengths.", "The mean indices, the absorption, its onsets and the efficiency are from n and k averaged over the three principal polarisations, whose permittivities are the eigenvalues of the complex tensor. The electronic permittivity is the mean of those eigenvalues in the static limit, and so needn't be the mean index squared. At 589 nm the three polarisations have indices of 1.42, 1.55 and 2.51, and coefficients 4πk/λ of 17, 20 and 2.1 per μm. The onsets that are given for single polarisations are for linear ones, which needn't be these. Where the polarisations differ much, a real film or powder can be far from their mean, depending on its grains' size and orientation.", "Sunlight (AM1.5G) offers 43.9 mA/cm² above the band gap of 1.12 eV, of which a film 500 nm thick on a mirror, with no reflection at its front, absorbs 39.2 by direct transitions. With only the radiative loss of a perfect absorber with that gap, a film's efficiency would be 29.7%.", "The remaining notes are on the crystal's structure and ground state.", "The crystal's strongest bonds, judged by their lengths, formed layers before its relaxation, and now form a three-dimensional network.", "At its size, the gap in r²SCAN+rVV10 is typically 20 to 40% too narrow, by our tests, and can be under half the real one."]}, "run_times": {"this_property": ["HSE06 single point with band energies (12 atoms, 40 k-points, bands at 5 k-points): 24 s on 32 vCPUs (Intel Xeon).", "HSE06 single point (12 atoms, 40 k-points): 21 s on 32 vCPUs (Intel Xeon).", "r²SCAN+rVV10 single point with independent-particle optics (12 atoms, 90 k-points, 129 bands, k·p interpolation between the k-points): 29 s on 16 vCPUs (Intel Xeon).", "r²SCAN+rVV10 single point with independent-particle optics (12 atoms, 90 k-points, 1 k-point for the optics, 26 empty bands): 20 s on 16 vCPUs (Intel Xeon).", "Together these used 37 vCPU-minutes."]}}